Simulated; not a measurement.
{"formula": "Zn2MnCl6", "space_group": "C2/c", "property": "effective masses", "method": {"name": "r²SCAN+U+rVV10 without spin–orbit coupling or phonons, as the bare bands' conductivity masses, averaged over each edge's carriers at 300 K", "program": "The DFT code and BoltzTraP2 26.3.1"}, "notes": ["A carrier's mass is the harmonic mean over directions.", "The distance to the next band is the least at one k-point, among the states within 0.1 eV of the edge.", "The moments are held in their order, which a real crystal may have lost at 300 K. Another order, even of nearly the same energy, can halve or double a heavy mass.", "These masses can depend strongly on the U, and with the same U two codes differed by a quarter in one of our tests. Real carriers in such a crystal may hop as small polarons, which are left out.", "The remaining notes are on the crystal's structure and ground state.", "In our tests on five chlorides and bromides, the gap in r²SCAN with a U was up to 1.5 eV too narrow.", "r²SCAN+U+rVV10 can choose the wrong magnetic order, or give one to a crystal that really has none."], "caution": "Some of these results are doubtful; see the notes after them.", "structure": {"cell": {"a": 11.993, "b": 10.929, "c": 6.439, "beta": 100.22}, "sites": [["Zn", "8f", 0.188, 0.0832, 0.3145], ["Mn", "4e", 0, 0.3949, 0.25], ["Cl", "8f", 0.1158, 0.4221, 0.6224], ["Cl", "8f", 0.1285, 0.2503, 0.1241], ["Cl", "8f", 0.1257, 0.0863, 0.6255]], "relaxed_in": "r²SCAN+U+rVV10 (U = 1.7 eV on Mn)", "starting_structure": "a calculated one from the Alexandria database"}, "values": {"electron_mass_mₑ": 0.51, "electron_masses_by_direction_mₑ": {"at 9° from the normal to the bc plane": 0.42, "along b": 0.53, "at 9° from c": 0.6}, "electron_density_of_states_mass_mₑ": 0.49, "effective_density_of_conduction_states_at_300_K_per_cm3": 8.5e+18, "distance_to_the_next_conduction_band_of_its_spin_eV": 0.42, "hole_mass_mₑ": 8.4, "hole_masses_by_direction_mₑ": {"along b": 4.3, "at 19° from [10−1]": 10, "at 15° from [101]": 37}, "hole_density_of_states_mass_mₑ": 7.9, "effective_density_of_valence_states_at_300_K_per_cm3": 5.6e+20, "distance_to_the_next_valence_band_of_its_spin_eV": 0.0}, "ground_state": {"method": "r²SCAN+U+rVV10", "program": "dft", "energy_above_hull_meV_per_atom": 19, "magnetic_order": "antiferromagnetic"}, "notes_on_the_results": {"notes": ["The magnetic cell is twice as large as the crystal's primitive cell. That folds the bands, so the next band can be the same one, brought from another wavevector.", "The remaining notes are on the crystal's structure and ground state.", "The crystal's relaxation moved far from the starting structure."], "on_the_method": {"known_error": "We have no test on magnets or on bands as narrow as its holes', whose masses depend strongly on the functional and the U, and whose real carriers often hop as small polarons."}}, "run_times": {"this_property": ["r²SCAN+U+rVV10 single point with band energies, 9 runs (36 atoms, 48 k-points, spin-polarised): from 27 s (bands at 5 k-points) to 5.9 min (bands at 160 k-points) on 16 vCPUs, summing to 27 min.", "BoltzTraP2, band interpolation and Boltzmann transport (36 atoms, 14 bands, 337 irreducible k-points): 10 s on 4 vCPUs (Intel Xeon).", "Together these used 7.2 vCPU-hours."]}}